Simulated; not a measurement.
{"formula": "AcBeGeH", "space_group": "P3m1", "property": "refractive index and optical absorption", "method": {"name": "r²SCAN by independent particles, moved to HSE06's gap, without excitons, local fields, phonons or spin–orbit coupling", "program": "dft", "known_error": "In our tests on 54 crystals with direct gaps over 1.2 eV, it missed the refractive index measured below the gap by 3% on average, while Abbe numbers were about a quarter too high, and absorption near the edge was often only half the measured."}, "notes": ["Coordinates of k are in the reciprocal axes of the conventional cell.", "The remaining notes are on the crystal's structure and ground state.", "With spin–orbit coupling a gap in r²SCAN is usually too narrow, so it needn't be nearer the real one than the gap without."], "caution": "Some of these results are doubtful; see the notes after them.", "structure": {"cell": {"a": 4.192, "c": 4.604}, "sites": [["Ac", "1a", 0, 0, 0], ["Be", "1b", "1/3", "2/3", 0.4524], ["Ge", "1c", "2/3", "1/3", 0.524], ["H", "1b", "1/3", "2/3", 0.1268]], "relaxed_in": "r²SCAN", "starting_structure": "a calculated one from the Alexandria database"}, "values": {"refractive_index_at_long_wavelengths": 4.0, "electronic_permittivity": 16.0, "refractive_index_at_589_nm": 4.86, "refractive_index_at_589_nm_by_polarisation": {"across c": 5.28, "along c": 4.07}, "birefringence_at_long_wavelengths": 0.011, "birefringence_at_589_nm": 1.206, "abbe_number": null, "onset_of_direct_absorption_at_1_per_μm_eV": 1.61, "onset_above_band_gap_eV": 0.63, "onset_of_direct_absorption_at_10_per_μm_eV": 1.65, "direct_absorption_at_589_nm_per_μm": 46, "efficiency_of_an_ideal_solar_cell_0.5_μm_thick_by_direct_absorption_percent": 15.5}, "ground_state": {"method": "r²SCAN", "program": "dft", "energy_above_hull_meV_per_atom": 0, "magnetic_order": "none"}, "notes_on_the_results": {"notes": ["Every transition is moved up by 0.15 eV, which makes the least direct gap 1.61 eV, as in HSE06. The band gap in HSE06 is 0.97 eV, and without phonons nothing is absorbed between the two.", "The transition across r²SCAN's least direct gap, at a point near k = (0.26, 0.08, 0.13), is allowed: its Kane energy 2|p|²/m is 3.36 eV, as a mean over polarisations (2.6 across c and 4.8 along c).", "Up to 9 eV, the mean ε₂, smoothed by 0.1 eV, has peaks of 23 at 2.3 eV and 17 at 3.7 eV.", "Light of 589 nm lies above the direct gap, so the index there is the real part of a complex one, which we haven't tested and which can change fast with the wavelength. The mean index doesn't rise from 656 nm to 486, where it is 5.04 and 3.76, so it has no Abbe number.", "Sunlight (AM1.5G) offers 49.6 mA/cm² above the band gap of 0.97 eV, of which a film 500 nm thick on a mirror, with no reflection at its front, absorbs 25.3 by direct transitions. With only the radiative loss of a perfect absorber with that gap, a film's efficiency would be 15.5%. With so indirect a gap a real film also absorbs with a phonon's help, as silicon does, and could be far more efficient.", "Spin–orbit coupling, which is left out, narrows the least direct gap by 0.14 eV, and may move the onsets by as much.", "The onsets share the error of HSE06's gap. In our tests on 27 semiconductors to which it gave under 1 eV, HSE06 missed the measured gap by 0.2 eV on average.", "The remaining notes are on the crystal's structure and ground state.", "At its size, the gap in r²SCAN is typically 20 to 40% too narrow, by our tests, and can be under half the real one."]}, "run_times": {"this_property": ["HSE06 single point with band energies (4 atoms, 288 k-points, bands at 2 k-points): 21 s on 16 vCPUs (AMD EPYC).", "r²SCAN single point with independent-particle optics, 2 runs (4 atoms, 486 k-points): 6 s (1 k-point for the optics, 19 empty bands) and 9.8 min (27 empty bands, k·p interpolation between the k-points) on 4 vCPUs (AMD EPYC).", "Together these used 45 vCPU-minutes."]}}